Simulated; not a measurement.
{"formula": "GaMo4Se8", "space_group": "Imm2", "property": "band gap and magnetic moments under pressure", "method": {"name": "r²SCAN, from cells of slightly less and more volume with the shape and atoms relaxed, at 0 K", "program": "dft", "known_error": "In our tests of r²SCAN on nine mostly stiff crystals without moments, the gap's dE/d ln V was on average 1.0 eV from the measured one and its dE/dP 7 meV per GPa, though a soft crystal's error per GPa can be many times that, and those tests say nothing of a magnet's slopes."}, "notes": ["The remaining notes are on the crystal's structure and ground state.", "r²SCAN can choose the wrong magnetic order, or give one to a crystal that really has none."], "caution": "Some of these results are doubtful; see the notes after them.", "values": {"gap_slope_with_pressure_meV_per_GPa": -16.3, "gap_slope_with_log_volume_eV": 1.36, "least_direct_gap_slope_with_log_volume_eV": 0.83, "log_moment_slope_with_log_volume": 0.59, "hydrostatic_bulk_modulus_GPa": 83.4}, "structure": {"cell": {"a": 7.187, "b": 7.306, "c": 10.259}, "sites": [["Ga", "2a", 0, 0, 0], ["Mo", "4c", 0.192, 0, 0.4008], ["Mo", "4d", 0, 0.2016, 0.6029], ["Se", "4c", 0.2682, 0, 0.636], ["Se", "4c", 0.2717, 0, 0.1389], ["Se", "4d", 0, 0.2724, 0.8663], ["Se", "4d", 0, 0.2754, 0.3685]], "relaxed_in": "r²SCAN", "starting_structure": "a measured one from the Crystallography Open Database"}, "ground_state": {"method": "r²SCAN", "program": "dft", "energy_above_hull_meV_per_atom": 15, "band_gap_eV": 0.29, "magnetic_order": "ferromagnetic", "kind_of_order_is_decided_in_this_method": false}, "notes_on_the_results": {"notes": ["With 1% less and more volume (steps of 0.01 in ln V), and the shape and atoms relaxed, in the same magnetic order, the pressure changes by +0.86 and −0.81 GPa, which is a bulk modulus of 83.4 GPa. Each 1% of volume changes a by 0.34%, b by 0.33% and c by 0.32%.", "The r²SCAN gap changes by −14 meV when squeezed and by +13 meV when stretched, so dE/d ln V is 1.36 eV and dE/dP is −16.3 meV per GPa.", "The least direct gap changes by −8 meV when squeezed and by +8 meV when stretched, so its dE/d ln V is 0.83 eV and its dE/dP is −10.0 meV per GPa.", "The integral of the spin density's size, which is 0.10 μB per atom, changes by −0.59% when squeezed and by +0.59% when stretched, so d ln m/d ln V is 0.59. The net moment doesn't change.", "Its elastic constants didn't settle whether the structure is mechanically stable, and these results are for it with its symmetry kept.", "A slope of under 1 eV in the volume is within the method's error, so even its sign is unsure.", "The remaining notes are on the crystal's structure and ground state.", "The magnetic order is undecided, since the lowest states are too close to rank with confidence.", "The gap depends on the order: in r²SCAN and on the same k-points, another state, with opposed spins and no net moment, has a gap that is 0.07 eV wider.", "In r²SCAN, a gap as narrow as this crystal's is often half the real one, or less."]}, "run_times": {"this_property": ["r²SCAN relaxation in a fixed cell, 6 runs (13 atoms, 144 k-points, spin-polarised): from 20 s (1 step) to 81 s (6 steps) on 16 vCPUs (AMD EPYC), summing to 4.8 min.", "r²SCAN single point with band energies, 3 runs (13 atoms, 144 k-points, bands at 96 k-points, spin-polarised): 32 to 41 s each on 16 vCPUs (AMD EPYC), summing to 1.9 min.", "Together these used 1.8 vCPU-hours."]}}